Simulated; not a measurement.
{"title": "Bi dissolved in MoP", "series": ["Bi in conducting borides, oxides and phosphides, on a metal's site", "Bi in conducting borides, oxides and phosphides, on a non-metal's site", "Guests in MoP, on the Mo site", "Guests in MoP, on the P site"], "method": "Plane-wave PAW DFT in our DFT code, in a neutral periodic cell of the ideal crystal, of fixed size, at 0 K, with no zero-point energy or spin–orbit coupling. The learned potentials PET-MAD-S 1.6 and PET-OMat-S 1.0 proposed starting structures, and give none of the values. r²SCAN relaxed them with quicker settings: a 2×2×2 k-mesh, a smearing of 0.2 eV, coarser grids, larger cores for a host's late metals, and plane waves that fade out around 390 eV. r²SCAN's energies are single points at those structures, on a 5×5×5 mesh (interpolated from a coarser one) with that cutoff at 450 eV and a search for lower electronic and magnetic states, and are extrapolated from a smearing of 0.1 eV to none. PBEsol, RPBE and optB86b-vdW gave single points on the coarse mesh, with spin only where r²SCAN has moments and with those structures stretched to each one's own lattice, and take r²SCAN's correction for the mesh.", "definitions": "A solution energy is that of putting one guest atom in the crystal, and is positive where that costs energy. The guest comes from rhombohedral Bi. A removed host atom goes to a reservoir at either of two limits. Each is where the host meets that pure element (body-centred cubic Mo; black P) or, if that comes first, where the other element's vacancies cost nothing. Each method has its own limits, which are named as in r²SCAN. These are outer bounds, which ignore antisites, the host's other compounds and any that the guest would form. A relaxation volume is by how much the defect would swell the crystal at a fixed shape (which the bulk modulus also assumes), from the cell's pressure. The strain energy is roughly what that swelling would take off the solution energy, and hasn't been taken off. A route's highest saddle includes the making of any vacancy, and so is its activation energy in equilibrium, along its easiest direction. Routes and sites that aren't listed aren't compared, and may be lower.", "known_errors": "These solution energies haven't been checked against measurements. In compounds, activation energies were on average 51% off the measured ones, and 9 of 10 were too high. That misses our mark for the values. In tests, a final mesh 1.6 times as dense moved 9 solution energies by 0.03 eV on average (0.9% of their size, and 0.06 eV at most). Cells of twice the size moved 15 solution energies by 0.05 eV on average (1.4% of their size, and 0.19 eV at most). VASP in our DFT code's place moved 9 solution energies by 0.01 eV on average (0.3% of their size, and 0.03 eV at most).", "doubts": ["Some of these results are doubtful; see the notes after them."], "host": {"name": "MoP", "structure": "WC type", "space_group": "P-6m2 (187)", "r²SCAN lattice constants, Å": [3.236, 3.236, 3.181], "r²SCAN bulk modulus, GPa": 233, "supercell": "128 sites, at least 12.73 Å from their images", "formation energy, eV per atom": {"r²SCAN": -0.71, "PBEsol": -0.76, "RPBE": -0.63, "optB86b-vdW": -0.69}, "r²SCAN mean Bader charges, e": {"Mo": 0.81, "P": -0.81}, "r²SCAN chemical potentials, in eV from the pure elements'": {"Mo-rich": {"Mo": 0.0, "P": -1.41}, "P-rich": {"Mo": -1.41, "P": 0.0}}}, "sites": {"on the Mo site": {"solution energy, eV": {"against pure Mo": {"r²SCAN": 6.19, "PBEsol": 5.98, "RPBE": 5.76, "optB86b-vdW": 5.79}, "Mo-rich": {"r²SCAN": 6.19, "PBEsol": 5.98, "RPBE": 5.76, "optB86b-vdW": 5.79}, "P-rich": {"r²SCAN": 4.78, "PBEsol": 4.46, "RPBE": 4.5, "optB86b-vdW": 4.42}}, "agreement": "r²SCAN, PBEsol, RPBE and optB86b-vdW put its value against pure Mo from 5.76 to 6.19 eV, a spread of 7% of r²SCAN's value.", "in r²SCAN": {"guest's nearest atoms' distances, Å": {"P": [2.66, 2.66, 2.67, 2.67, 2.67, 2.67], "Mo": [3.2, 3.2, 3.28, 3.28, 3.28, 3.29, 3.29, 3.29]}, "guest's Bader charge, e": 0.83, "guest's Bader volume, Å³": 17.7, "guest's moment, μB": 0.0, "relaxation volume, Å³": 17.4, "those distances in the perfect crystal, Å": {"P": [2.45, 2.45, 2.45, 2.45, 2.45, 2.45], "Mo": [3.18, 3.18]}, "guest's distance from the site, Å": 0.01, "largest move of a host atom, Å": 0.21, "strain energy of the fixed cell, eV": 0.12, "atoms around the guest (x y z from it, Å)": "P -1.75 -1.01 1.74; P -1.75 -1.01 -1.74; P 0.01 2.02 1.74; P 0.01 2.02 -1.74; P 1.76 -1.01 1.74; P 1.75 -1.01 -1.74; Mo 0.01 0.00 3.20; Mo 0.01 0.00 -3.20; Mo -3.28 0.00 0.00; Mo -1.63 2.84 0.00; Mo -1.64 -2.84 0.00; Mo 1.65 2.84 0.00; Mo 1.65 -2.84 0.00; Mo 3.29 -0.01 0.00"}}, "on the P site": {"solution energy, eV": {"against pure P": {"r²SCAN": 4.7, "PBEsol": 4.65, "RPBE": 4.55, "optB86b-vdW": 4.52}, "Mo-rich": {"r²SCAN": 3.29, "PBEsol": 3.12, "RPBE": 3.29, "optB86b-vdW": 3.15}, "P-rich": {"r²SCAN": 4.7, "PBEsol": 4.65, "RPBE": 4.55, "optB86b-vdW": 4.52}}, "agreement": "r²SCAN, PBEsol, RPBE and optB86b-vdW put its value against pure P from 4.52 to 4.70 eV, a spread of 4% of r²SCAN's value.", "in r²SCAN": {"guest's nearest atoms' distances, Å": {"Mo": [2.63, 2.63, 2.64, 2.64, 2.64, 2.64], "P": [3.15, 3.15, 3.27, 3.27, 3.27, 3.27, 3.27, 3.27]}, "guest's Bader charge, e": -0.08, "guest's Bader volume, Å³": 19.3, "guest's moment, μB": 0.0, "relaxation volume, Å³": 13.8, "those distances in the perfect crystal, Å": {"Mo": [2.45, 2.45, 2.45, 2.45, 2.45, 2.45], "P": [3.18, 3.18]}, "guest's distance from the site, Å": 0.0, "largest move of a host atom, Å": 0.19, "strain energy of the fixed cell, eV": 0.08, "atoms around the guest (x y z from it, Å)": "Mo -1.77 1.02 1.67; Mo -1.77 1.02 -1.67; Mo 0.00 -2.04 1.67; Mo 1.77 1.02 -1.67; Mo 1.77 1.02 1.67; Mo 0.00 -2.04 -1.67; P 0.00 0.00 3.15; P 0.00 0.00 -3.15; P 1.63 -2.84 0.00; P 3.27 0.01 0.00; P -1.63 -2.84 0.00; P 1.64 2.83 0.00; P -3.27 0.01 0.00; P -1.64 2.83 0.00"}}}, "compared": {"Mo-rich": {"lowest of these sites": {"r²SCAN": "P site", "PBEsol": "P site", "RPBE": "P site", "optB86b-vdW": "P site"}, "each route's highest saddle over the guest on its lowest site, eV": {"by Mo vacancies": {"r²SCAN": 8.64, "PBEsol": 8.91, "RPBE": 7.86, "optB86b-vdW": 8.36}, "by P vacancies": {"r²SCAN": 4.24, "PBEsol": 4.08, "RPBE": 3.81, "optB86b-vdW": 4.11}}, "lowest of these routes": {"r²SCAN": "by P vacancies", "PBEsol": "by P vacancies", "RPBE": "by P vacancies", "optB86b-vdW": "by P vacancies"}}, "P-rich": {"lowest of these sites": {"r²SCAN": "P site", "PBEsol": "Mo site", "RPBE": "Mo site", "optB86b-vdW": "Mo site"}, "each route's highest saddle over the guest on its lowest site, eV": {"by Mo vacancies": {"r²SCAN": 4.4, "PBEsol": 4.52, "RPBE": 4.14, "optB86b-vdW": 4.34}, "by P vacancies": {"r²SCAN": 5.65, "PBEsol": 5.79, "RPBE": 5.11, "optB86b-vdW": 5.58}}, "lowest of these routes": {"r²SCAN": "by Mo vacancies", "PBEsol": "by Mo vacancies", "RPBE": "by Mo vacancies", "optB86b-vdW": "by Mo vacancies"}}}, "notes_on_the_results": {"doubts": ["The route by Mo vacancies has doubts, which its own record lists."]}, "run_times": ["r²SCAN relaxation of the perfect supercell, in our DFT code (128 atoms): 72 s on 16 vCPUs (AMD EPYC).", "r²SCAN single points at the full cutoff, on the fine mesh with a search for lower electronic states, and on the coarse mesh, in our DFT code (128 atoms): 1,116 s on 16 vCPUs (Intel Xeon).", "single points in PBEsol, RPBE, optB86b-vdW, in our DFT code (128 atoms): 131 s on 8 vCPUs (AMD EPYC).", "relaxations of a reference crystal or molecule in each functional, in our DFT code, 8 runs (1 to 8 atoms): 5 to 62 s each on 8 vCPUs (AMD EPYC).", "a search for single sites' forms with the learned potential PET-OMat-S 1.0, which only proposes structures, 2 runs (128 atoms): 57 to 82 s each on 4 vCPUs (AMD EPYC).", "r²SCAN relaxations of one site, in our DFT code, 2 runs (128 atoms): 115 to 158 s each on 8 vCPUs (AMD EPYC 9755).", "r²SCAN single points at the full cutoff, on the fine mesh with a search for lower electronic states, and on the coarse mesh, in our DFT code, 2 runs (128 atoms): 34 s each on one H100.", "single points in PBEsol, RPBE, optB86b-vdW, in our DFT code, 2 runs (128 atoms): 11 s each on one H100."]}